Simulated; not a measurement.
{"formula": "Se", "space_group": "C222_1", "property": "Raman spectrum", "method": {"name": "harmonic modes at Γ, from force constants by displacements in r²SCAN+rVV10, and Born charges and Raman tensors by perturbation theory in r²SCAN, with Placzek's formula for a powder's areas at 532 nm and 300 K, off resonance", "program": "The DFT code, with our own scripts for the modes, their symmetries and their areas", "known_error": "In our tests on 40 insulators, half of 110 measured Raman lines were met within 1.4%, and nine in ten within 7%; the line of largest area was the one that is measured strongest in 8 of 10 crystals (whose spectra we took from memory), and no efficiency was set against a measured one."}, "notes": ["Strongest means of largest area. Widths aren't calculated, and a narrow line may stand taller.", "Only a few kinds of bond are examined in naming a mode's motion, so it may also stretch others.", "Polar modes are given at their transverse frequencies, with only the Raman area that is scattered within about 15 cm⁻¹ of those. Their longitudinal and oblique waves scatter at other frequencies, and are left out of the lines, the total and the shares.", "Stability away from Γ wasn't calculated.", "The remaining notes are on the crystal's structure and ground state.", "The gap in r²SCAN+rVV10 is typically 20 to 30% too narrow, by our tests."], "caution": "Some of these results are doubtful; see the notes after them.", "structure": {"cell": {"a": 5.477, "b": 8.502, "c": 5.02}, "sites": [["Se", "8c", 0.1933, 0.1049, 0.1689]], "relaxed_in": "r²SCAN+rVV10", "starting_structure": "a calculated one from the Alexandria database"}, "values": {"lines_allowed_by_symmetry": 9, "strongest_line_cm-1": 185, "strongest_line_percent_of_area": 40, "strongest_line_efficiency_1e-9_per_cm_per_sr": 28000, "total_efficiency_1e-9_per_cm_per_sr": 69000, "lines": [{"frequency_cm-1": 56, "symmetry": "B1", "area_percent_of_strongest": 1}, {"frequency_cm-1": 84, "symmetry": "A", "area_percent_of_strongest": 4}, {"frequency_cm-1": 105, "symmetry": "B3", "area_percent_of_strongest": 20}, {"frequency_cm-1": 127, "symmetry": "B2", "area_percent_of_strongest": 17}, {"frequency_cm-1": 139, "symmetry": "B1", "area_percent_of_strongest": 9}, {"frequency_cm-1": 185, "symmetry": "A", "area_percent_of_strongest": 100, "kinetic_energy_and_motion": "stretches Se–Se"}, {"frequency_cm-1": 213, "symmetry": "B3", "area_percent_of_strongest": 37, "kinetic_energy_and_motion": "stretches Se–Se"}, {"frequency_cm-1": 277, "symmetry": "A", "area_percent_of_strongest": 54, "kinetic_energy_and_motion": "stretches Se–Se"}, {"frequency_cm-1": 296, "symmetry": "B2", "area_percent_of_strongest": 4, "kinetic_energy_and_motion": "stretches Se–Se"}], "optical_modes_by_where_symmetry_allows_them": {"Raman": "3A", "Raman and infrared": "2B1 + 2B2 + 2B3"}, "mean_electronic_permittivity": 7.9}, "measured": ["Measured on Se (amorphous): electronic permittivity 5.95 (square of refractive index).", "Measured on Se (amorphous): electronic permittivity 6.6 (298 K)."], "ground_state": {"method": "r²SCAN+rVV10", "program": "dft", "energy_above_hull_meV_per_atom": 39, "magnetic_order": "none"}, "notes_on_the_results": {"notes": ["In the vibration at 185 cm⁻¹, with the largest move of an atom taken as 0.1 Å, the first-order changes of length include −0.04 to +0.19 Å for Se–Se (2.27 to 2.46 Å long, and changing most at 2.46).", "With a least direct gap of only 1.67 eV in r²SCAN+rVV10, the Raman strengths are rough, and in our test a gap of 1.2 eV gave ZnO the wrong strongest line. They grow fast as a gap narrows, so any error in the gap shows in them, and a laser of 2.33 eV that is near the real gap, or above it, gives other strengths, by resonance.", "The remaining notes are on the crystal's structure and ground state.", "The crystal's relaxation began in space group P2_1 with 4 atoms in the primitive cell, and ended within 0.03 Å of the higher symmetry of space group C222_1.", "Another structure of this formula, a measured one (COD 9008579) in space group P3_221, lies 39 meV per atom below the crystal."]}, "run_times": {"this_property": ["r²SCAN+rVV10 finite-difference Γ-point phonons with their ground state (4 atoms, 128 k-points): 20 s on 16 vCPUs (AMD EPYC).", "r²SCAN DFPT permittivity and Born charges with their ground state (4 atoms, 128 k-points, 336-point k-mesh for the density and further k-points of its own for the field's response): 75 s on 4 vCPUs (Intel Xeon).", "r²SCAN DFPT Raman tensors and χ⁽²⁾ with their ground state (4 atoms, 5×5×5 k-mesh, 10×10×10 k-mesh for the density and further k-points of its own for the field's response): 70 s on 16 vCPUs (AMD EPYC).", "Together these used 29 vCPU-minutes."]}}